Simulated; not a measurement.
{"formula": "Y3In5S12", "space_group": "P2_1/m", "property": "refractive index and optical absorption", "method": {"name": "r²SCAN by independent particles, moved to HSE06's gap, without excitons, local fields, phonons or spin–orbit coupling", "program": "dft", "known_error": "In our tests on 54 crystals with direct gaps over 1.2 eV, it missed the refractive index measured below the gap by 3% on average, while Abbe numbers were about a quarter too high, and absorption near the edge was often only half the measured."}, "notes": ["The onsets share the error of HSE06's gap. In our tests on 150 semiconductors to which it gave 1 to 4 eV, HSE06 missed the measured gap by 0.3 eV on average, and was up to about 1 eV too narrow in ionic ones.", "Coordinates of k are in the reciprocal axes of the conventional cell.", "The remaining notes are on the crystal's structure and ground state.", "The gap in r²SCAN is typically 20 to 30% too narrow, by our tests."], "structure": {"cell": {"a": 10.954, "b": 3.889, "c": 21.321, "beta": 96.06}, "sites": [["Y", "2e", 0.0294, 0.25, 0.4119], ["Y", "2e", 0.7131, 0.25, 0.7149], ["Y", "2e", 0.9149, 0.25, 0.2352], ["In", "2e", 0.2396, 0.25, 0.9413], ["In", "2e", 0.3507, 0.25, 0.6666], ["In", "2e", 0.5446, 0.25, 0.1745], ["In", "2e", 0.6509, 0.25, 0.527], ["In", "2e", 0.8339, 0.25, 0.8859], ["S", "2e", 0.0602, 0.25, 0.8591], ["S", "2e", 0.1347, 0.25, 0.038], ["S", "2e", 0.1647, 0.25, 0.2106], ["S", "2e", 0.2785, 0.25, 0.3875], ["S", "2e", 0.2918, 0.25, 0.7827], ["S", "2e", 0.4215, 0.25, 0.5526], ["S", "2e", 0.4866, 0.25, 0.2903], ["S", "2e", 0.6073, 0.25, 0.8424], ["S", "2e", 0.6206, 0.25, 0.0623], ["S", "2e", 0.7989, 0.25, 0.3491], ["S", "2e", 0.8759, 0.25, 0.5087], ["S", "2e", 0.9633, 0.25, 0.6842]], "relaxed_in": "r²SCAN", "starting_structure": "a calculated one from the Materials Cloud three-dimensional crystals database, as copied in the data set Massive Atomic Diversity"}, "values": {"refractive_index_at_long_wavelengths": 2.61, "electronic_permittivity": 6.79, "refractive_index_at_589_nm": 2.82, "refractive_index_at_589_nm_by_polarisation": {"at 29° from c": 2.78, "along b": 2.79, "at 23° from a": 2.88}, "birefringence_at_long_wavelengths": 0.069, "birefringence_at_589_nm": 0.101, "abbe_number": null, "onset_of_direct_absorption_at_1_per_μm_eV": 2.55, "onset_above_band_gap_eV": 0.11, "onset_of_direct_absorption_at_10_per_μm_eV": 3.07, "direct_absorption_at_589_nm_per_μm": 0, "efficiency_of_an_ideal_solar_cell_0.5_μm_thick_by_direct_absorption_percent": 10.5}, "ground_state": {"method": "r²SCAN", "program": "dft", "energy_above_hull_meV_per_atom": 11, "magnetic_order": "none"}, "notes_on_the_results": {"notes": ["Every transition is moved up by 0.47 eV, which makes the least direct gap 2.54 eV, as in HSE06. The band gap in HSE06 is 2.44 eV, and without phonons nothing is absorbed between the two.", "The transition across r²SCAN's least direct gap, at a point near k = (0.11, 0, −0.5), is weak: its Kane energy 2|p|²/m is 0.26 eV, as a mean over polarisations. The first transition at that point whose mean Kane energy is 1 eV or more lies 0.48 eV higher.", "Some polarisation reaches 1 per μm at 2.54 eV, and at 2.79 eV all of them do, a spread of 0.25 eV. The first polarisation lies at 20° from a and the last at 38° from c, 78° apart.", "Up to 10 eV, the mean ε₂, smoothed, has a peak of 11 at 5.9 eV.", "The mean index rises by 0.2646 from 656 to 486 nm, for an Abbe number of 6.9, which doesn't count, since the crystal absorbs at or near those wavelengths.", "Sunlight (AM1.5G) offers 7.0 mA/cm² above the band gap of 2.44 eV, of which a film 500 nm thick on a mirror, with no reflection at its front, absorbs 5.3 by direct transitions. With only the radiative loss of a perfect absorber with that gap, a film's efficiency would be 10.5%."]}, "run_times": {"this_property": ["HSE06 single point with band energies (40 atoms, 10 k-points, bands at 9 k-points): 84 s on 32 vCPUs (AMD EPYC).", "r²SCAN single point with independent-particle optics, 2 runs (40 atoms, 20 k-points): 25 s (1 k-point for the optics, 96 empty bands) and 18 min (198 empty bands) on 16 vCPUs (AMD EPYC).", "Together these used 5.5 vCPU-hours."]}}